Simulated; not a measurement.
{"defect": "Ga in place of Si", "place": "2.1 Å into the Si₀.₇₅Ge₀.₂₅ from interface 1, the (001) interface of Si₀.₇₅Ge₀.₂₅ under Si", "stack": "Si₀.₇₅Ge₀.₂₅ on Si(001)", "series": ["an impurity on one Si site of Si₀.₇₅Ge₀.₂₅ (at atom Si102) in a stack of Si₀.₇₅Ge₀.₂₅ on Si(001), by its element"], "model": "The clean cell has 240 atoms and is 12.2 × 12.2 Å in the plane. It repeats 17 Å of Si₀.₇₅Ge₀.₂₅ and 16 Å of Si, with no vacuum. The cell is a coherent (001) superlattice of 17 Å of Si₀.₇₅Ge₀.₂₅ and 16 Å of Si, with Si's r²SCAN lattice constant in the plane (a = 5.444 Å). The Si₀.₇₅Ge₀.₂₅ is compressed by 0.9%. The alloy is quasi-random, with nearly its mean composition in each plane, and its band edges are those of a small cell that was chosen to match larger random ones'. It was built from the ideal lattices, and r²SCAN relaxed its atoms and, with the alloy ordered, its period.", "method": "Plane-wave PAW DFT in our DFT code, with waves that fade out about a cutoff of 510 eV and end at 561, the one k-point (¼, ¼, ¼) and 0.01 eV of Gaussian smearing. The meta-GGA r²SCAN and the screened hybrid HSE06 each relaxed all the atoms, at a fixed lattice. The learned potential PET-MAD, which knows no charge, relaxed 46 starts near this site and proposed 10 forms. Rough neutral single points, and then the relaxed states' orbitals, suggested which charges could be stable with the Fermi level between about -0.2 and 1.1 eV on HSE06's scale below. No charge past ±4 was tried, nor past ±2 in a cell that differs from the clean one only by an O atom or an added H. r²SCAN relaxed the likeliest forms, and some that were built by rule, with the charge +1, 0 or −1. In each charge that it held, it also relaxed any new form among the lowest two that another learned potential found from those forms and 32 or more distortions. That search had two rounds, whose starts and forms are counted together, repeats included. The second had more and other distortions, and handed up to twice as many forms to r²SCAN. HSE06 relaxed the lowest of them and further starts, with the charge 0 or −1. Each charge's lowest state was then solved again, in every functional, with a free spin and a search for lower electronic states. A charge counts only if it stays at the defect. Its periodic images are removed by this study's own solution of Komsa and Pasquarello's model, with a Gaussian charge and a fitted dipole between layers of calculated permittivity, lined up at the far atoms. As a check, HSE06 relaxed each state again in a cell of twice the area, without that search. A layer's band edges are calculated apart, in the same functional on a k-mesh, and lined up by the potential at its inner atoms. They are the bulk material's, and lack a thin layer's confinement, though a monolayer's are those of the lone sheet. A crystal's have r²SCAN's shift from spin–orbit coupling, which nothing else has, and a glass's lie in the tails of its bands. No energy has vibrations or temperature.", "known_errors": "Against 10 measured levels of dangling bonds at Si and SiC under SiO₂, HSE06 was 0.58 eV off on average (28% of the gap). That failed our check, as it did no better between like cases than predicting no change. On Si its +1/0 levels were on average 0.31 eV too low (28%), and its 0/−1 levels 0.13 eV too high (12%). On SiC those of a C adatom over a second-layer C, which may not be the measured centre, were 2.01 eV too high (62%). Against 46 measured levels of main-group defects in bulk crystals, placed in the middle of such stacks' channels, HSE06 gave a value for 43, and was 0.13 eV off on average (7% of the gap). That missed our marks, but beat predicting no change between like cases. Against 24 measured levels of transition metals placed likewise, HSE06 was 0.18 eV off on average (13% of the gap). That passed our check. Against 7 measured valence offsets of heterojunctions, HSE06 was 0.12 eV off on average (23% of their size). That missed our marks, but beat predicting no change between like cases. HSE06's isotropic hyperfine couplings were a median of 22% from 9 measured ones. That missed our marks, but beat predicting no change between like cases. This stack's HSE06 barrier for holes from Si₀.₇₅Ge₀.₂₅ into Si, as a mean over its interfaces, is 0.04 eV (21%) over the median of 4 laboratories' measurements. A 4×4 k-mesh moved r²SCAN's formation energies of seven defects by up to 0.03 eV (about 1%) in a stack on Si that is 12 Å wide, and a Si vacancy's by 0.18 eV (about 5%) in one of 11 Å. The search for forms had one round unless the method says two, and it can miss a lower one, above all in a glass. After one round, a harder search put some charge over 0.1 eV lower in r²SCAN in 18 of 70 random defects, by 0.55 eV on average (19% of those formation energies) and up to 1.3. After two, a third round did so in 8 of 50 others, by 0.47 eV on average (23% of those formation energies) and up to 1.0. A state with fewer than two unpaired electrons had our DFT code's light search for lower electronic states, and its standard one lowered none of 180 such states. In 139 defects, VASP's r²SCAN levels on the same structures differed by 0.02 eV on average (0.8% of the first layer's HSE06 gap).", "notes": ["None of the other charges that were tried gave HSE06 a deep level in that range. This cell can't show a shallow level."], "conventions": "Edges, levels and orbitals count from each functional's own valence edge of Si₀.₇₅Ge₀.₂₅, where that layer comes nearest to the defect. A formation energy has the Fermi level there, and exchanges atoms with α-Ga and Si. A solid element has its r²SCAN structure, a dense k-mesh, and no spin unless it's Cr, Mn, Fe, Co or Ni. A hybrid's energy for a metal is a doubtful zero, as the program often warned there of an unstable state, and its search lowered Co and Ni by 0.1 to 0.3 eV an atom. Atoms keep their numbers in the clean stack. The near atoms' places count from the defect's centre, with z across the layers. Each is at its periodic image nearest that, so a bond may cross the cell's edge. An IAO charge is an atom's charge in our DFT code's intrinsic atomic orbitals.", "the_site_in_the_clean_stack_in_HSE06": {"atoms": [{"atom": "Si102", "bonds_angstrom": ["Si 2.354", "Si 2.360", "Si 2.360", "Si 2.360"], "bond_angles_degrees": [107.9, 108.9, 109.3, 110.1, 110.3, 110.4], "iao_charge": 0.0}]}, "band_edges_eV": {"HSE06": {"Si₀.₇₅Ge₀.₂₅": {"valence": 0.0, "conduction": 0.91}, "Si": {"valence": -0.26, "conduction": 0.86}}, "HISS": {"Si₀.₇₅Ge₀.₂₅": {"valence": 0.0, "conduction": 1.17}, "Si": {"valence": -0.28, "conduction": 1.12}}, "TASK": {"Si₀.₇₅Ge₀.₂₅": {"valence": 0.0, "conduction": 0.83}, "Si": {"valence": -0.25, "conduction": 0.76}}, "r²SCAN": {"Si₀.₇₅Ge₀.₂₅": {"valence": 0.0, "conduction": 0.57}, "Si": {"valence": -0.24, "conduction": 0.52}}, "G₀W₀ from HSE06, in the bulk crystal, on HSE06's scale, with no like correction to the defect's levels": {"known_error": "G₀W₀'s edges aren't shown to be better than the hybrids'. It has no vertex terms or vibrations, its gap of Si is 1.41 eV, or 26% over the 1.12 measured at room temperature, and a start from r²SCAN made seven crystals' gaps 6 to 15% narrower.", "Si₀.₇₅Ge₀.₂₅": {"valence": -0.55, "conduction": 0.62}, "Si": {"valence": -0.81, "conduction": 0.6}}}, "lowest held charges as the Fermi level rises through the gap of Si₀.₇₅Ge₀.₂₅": {"HSE06": ["−1"], "HISS": ["−1"], "TASK": ["−1"], "r²SCAN": ["−1"]}, "charge_states": [{"charge": "−1", "formation_energy_eV": {"HSE06": 0.84, "HISS": 0.98, "r²SCAN": 0.55}, "in_HSE06": {"net_spin_moment_mu_B": 0, "atoms": [{"atom": "Ga241", "bonds_angstrom": {"Si117": 2.383, "Si92": 2.388, "Si112": 2.389, "Si97": 2.389}, "bond_angles_degrees": [107.6, 108.8, 109.2, 110.3, 110.3, 110.5], "iao_charge": -0.26}], "new_bonds_angstrom": {"Si92–Ga241": 2.39, "Si97–Ga241": 2.39, "Si112–Ga241": 2.39, "Si117–Ga241": 2.38}, "largest_move_of_a_host_atom_angstrom": {"within 5 Å": 0.03, "beyond": 0.02}, "included_correction_for_periodic_images_eV": 0.05, "near_atoms_angstrom": {"Ga241": [0.0, 0.0, 0.0], "Si117": [0.62, -1.81, 1.42], "Si92": [-1.84, -0.62, -1.4], "Si112": [-0.61, 1.84, 1.4], "Si97": [1.86, 0.58, -1.38], "Si109": [-3.62, -1.22, -0.02], "Si82": [1.26, 2.39, -2.73], "Si110": [-1.24, 3.64, 0.05], "Ge106": [1.21, -3.66, 0.02], "Si107": [3.65, 1.22, -0.02], "Si90": [-2.47, 1.18, -2.74], "Si122": [1.21, 2.45, 2.75], "Si127": [2.43, -1.22, 2.76], "Si130": [-2.39, 1.24, 2.79], "Si121": [-1.17, -2.44, 2.78], "Si81": [-1.24, -2.42, -2.77], "Si87": [2.44, -1.21, -2.78]}}, "change of HSE06's formation energy in a cell of twice the area, eV": 0.0}], "charges_tried_and_not_held": {"HSE06": {"0": "a hole lay in the stack's own filled states, wholly or in part"}, "r²SCAN": {"+1": "a hole lay in the stack's own filled states, wholly or in part", "0": "a hole lay in the stack's own filled states, wholly or in part"}}, "agreement_of_the_functionals": {"formation_energies_of_one_sign": "1 of 1"}, "run_times": ["r²SCAN relaxation in our DFT code (240 atoms): 38 s on 16 vCPUs (AMD EPYC).", "search of the defect's forms with the learned potential PET-MAD, 2 runs (240 atoms): 174 to 206 s each on 16 vCPUs (AMD EPYC).", "r²SCAN single point with a search for lower states in our DFT code (240 atoms): 121 s on 16 vCPUs (AMD EPYC).", "r²SCAN rough single points on the proposed forms in our DFT code, 2 runs (240 atoms): 34 to 149 s each on 16 vCPUs (AMD EPYC 9755).", "r²SCAN relaxation in our DFT code, 12 runs (240 atoms): 10 to 22 s each on one H100.", "relaxations with a learned potential, and not DFT, 2 runs (240 atoms): 5 to 8 s each on one shared H100.", "r²SCAN single point with a search for lower states in our DFT code (240 atoms): 12 s on one H100.", "HSE06 relaxation in our DFT code, 2 runs (240 to 480 atoms): 15 to 34 s each on one H200.", "HSE06 single point with a search for lower states in our DFT code (240 atoms): 36 s on one H200.", "HSE06 relaxation in our DFT code, 3 runs (240 to 480 atoms): 14 to 33 s each on one H100.", "HSE06 single point with a search for lower states in our DFT code (240 atoms): 36 s on one H100.", "HISS single point with a search for lower states in our DFT code (240 atoms): 56 s on one H100.", "HISS single point with a search for lower states in our DFT code (240 atoms): 59 s on one H200.", "TASK single point with a search for lower states in our DFT code (240 atoms): 13 s on one H100.", "TASK single point with a search for lower states in our DFT code (240 atoms): 140 s on 16 vCPUs (AMD EPYC)."]}